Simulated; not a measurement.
{"formula": "AgPdF6", "space_group": "P-1", "property": "surface energy and band edges", "of": {"face": "(0 1 0)", "terminations": ["F, with Ag at 0.21 Å, F at 0.30 Å and F at 1.23 Å beneath it as cut", "F, with F at 0.30 Å and F at 1.22 Å beneath it as cut"]}, "method": {"name": "r²SCAN on a slab", "program": "dft"}, "notes": ["The cut isn't flat, but goes round some atoms.", "The cut breaks 10.3 Ag–F (2.08 to 2.41 Å) bonds per nm², for the two new faces together.", "The slab's two sides differ, so its energy and stress are their means, and any pair of numbers is in the order of the terminations.", "The slab is bare and stoichiometric. A learned potential (PET-OMat) chose its cut and starting positions, from which r²SCAN relaxed it, with its middle held.", "The remaining notes are on the crystal's structure and ground state.", "r²SCAN can choose the wrong magnetic order, or give one to a crystal that really has none."], "caution": "Some of these results are doubtful; see the notes after them.", "values": {"mean_surface_energy_J_per_m2": null, "ionisation_energy_eV": null, "electron_affinity_eV": null}, "structure": {"cell": {"a": 4.973, "b": 5.037, "c": 10.033, "alpha": 77.1, "beta": 77.61, "gamma": 60.98}, "sites": [["Ag", "1a", 0, 0, 0], ["Ag", "1h", 0.5, 0.5, 0.5], ["Pd", "2i", 0.2019, 0.2856, 0.2497], ["F", "2i", 0.0768, 0.6717, 0.8687], ["F", "2i", 0.138, 0.437, 0.6328], ["F", "2i", 0.1579, 0.951, 0.3626], ["F", "2i", 0.2607, 0.6265, 0.1361], ["F", "2i", 0.4654, 0.9791, 0.8658], ["F", "2i", 0.4898, 0.2318, 0.3672]], "relaxed_in": "r²SCAN", "starting_structure": "a measured one from the Crystallography Open Database", "slab": {"atoms": 80, "thickness_A": 21.8, "surface_cell": {"a": 4.97, "b": 10.03, "gamma": 102.4}}}, "ground_state": {"method": "r²SCAN", "program": "dft", "energy_above_hull_meV_per_atom": 0, "magnetic_order": "ferromagnetic"}, "notes_on_the_results": {"notes": ["The slab, or the cell that it's set against, may not have kept the crystal's state of spins and orbitals, since the slab has under a quarter of that cell's gap. So its figures are unreliable, and none is given as a value.", "The remaining notes are on the crystal's structure and ground state.", "Without a U, the gap in r²SCAN of a compound with moments on an open d shell can be several times too narrow."], "on_the_method": {"known_error": "None applies, since it gives no value."}}, "run_times": {"this_property": ["The learned potential PET-OMat, first guess at the structure, which DFT may not use (16 atoms): 10 s on 4 vCPUs (AMD EPYC).", "The learned potential PET-OMat, screening and relaxations of candidate slabs, 5 runs: from 90 s (at most 96 atoms, 1 face) to 8.8 min (at most 96 atoms, 13 faces) on 16 vCPUs, summing to 23 min.", "r²SCAN relaxation in a fixed cell, 8 runs (spin-polarised, cell with vacuum): from 99 s (48 atoms, 10 k-points, 9 steps) to 13 min (80 atoms, 32 k-points, 7 steps) on 16 vCPUs (AMD EPYC), summing to 39 min.", "r²SCAN single point, 11 runs (spin-polarised): from 20 s (16 atoms, 144 k-points) to 8.1 min (48 atoms, 66 k-points, cell with vacuum) on 16 vCPUs (AMD EPYC), summing to 32 min.", "r²SCAN single point (16 atoms, 990 k-points, spin-polarised): 6 s on one H100 GPU.", "r²SCAN single point, 2 runs (80 atoms, 66 k-points, spin-polarised, cell with vacuum): 7.5 to 7.7 min each on 32 vCPUs (AMD EPYC).", "r²SCAN single point (32 atoms, 96 k-points, spin-polarised): 99 s on 4 vCPUs (Intel Xeon 6975P-C).", "r²SCAN single point with band energies, 3 runs (spin-polarised): from 12 s (16 atoms, 96 k-points, bands at 1 k-point) to 6.3 min (80 atoms, 55 k-points, bands at 22 k-points, cell with vacuum) on 16 vCPUs (AMD EPYC), summing to 12 min.", "r²SCAN single point with band energies (16 atoms, 32 k-points, bands at 1 k-point, spin-polarised): 15 s on 4 vCPUs (AMD EPYC).", "r²SCAN single point with band energies (80 atoms, 66 k-points, bands at 22 k-points, spin-polarised, cell with vacuum): 9.8 min on 32 vCPUs (AMD EPYC).", "HSE06 single point with band energies (16 atoms, 32 k-points, bands at 5 k-points, spin-polarised): 52 s on 16 vCPUs (AMD EPYC).", "HSE06 single point, unfinished, 3 runs (spin-polarised, cell with vacuum): from 5.0 h (48 atoms, 8 k-points) to 5.1 h (64 atoms, 8 k-points) on 16 vCPUs (AMD EPYC), summing to 15 h.", "Together these used 284 vCPU-hours and 6 s of an H100.", "These runs were for 3 cuts of its faces together."]}}